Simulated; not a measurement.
{"formula": "C16H16N4OS", "space_group": "P-1", "property": "Bader charges", "method": {"name": "r²SCAN+rVV10, with Bader's analysis of the density", "program": "our DFT code", "known_error": "In our tests on over 100 crystals, our DFT code's and VASP's mean charges of an element differed by 0.01 e in the median, and by about 0.3 e at most, in perchlorates, where our DFT code's match a calculation with all the electrons."}, "notes": ["Sites are numbered by element in the order of the structure's list, and are given only where an element's atoms differ by 0.05 e or more.", "A Bader charge is not an oxidation state: in a salt it's usually smaller, and in an alloy it also counts how the atoms share the space.", "Our own script averages the atoms' charges, and gives any maximum of the density on a bond between two like atoms of a non-metal or metalloid to those atoms.", "The remaining notes are on the crystal's structure and ground state.", "In a crystal of molecules, the gap in r²SCAN+rVV10 was typically 35 to 45% narrower than by G₀W₀ in our tests."], "structure": {"cell": {"a": 6.243, "b": 9.764, "c": 13.041, "alpha": 107.53, "beta": 98.83, "gamma": 94.96}, "sites": [["C", "2i", 0.0054, 0.1524, 0.1554], ["C", "2i", 0.0698, 0.0486, 0.7354], ["C", "2i", 0.1018, 0.8575, 0.4162], ["C", "2i", 0.1018, 0.9464, 0.2076], ["C", "2i", 0.1007, 0.1527, 0.672], ["C", "2i", 0.1413, 0.0455, 0.1527], ["C", "2i", 0.1699, 0.8434, 0.789], ["C", "2i", 0.1856, 0.7166, 0.3704], ["C", "2i", 0.2067, 0.9428, 0.7349], ["C", "2i", 0.2162, 0.2631, 0.0563], ["C", "2i", 0.2183, 0.378, 0.4936], ["C", "2i", 0.2803, 0.3805, 0.8275], ["C", "2i", 0.3288, 0.474, 0.5937], ["C", "2i", 0.3121, 0.2572, 0.444], ["C", "2i", 0.3911, 0.6795, 0.4158], ["C", "2i", 0.4724, 0.5544, 0.3602], ["H", "2i", 0.0601, 0.8652, 0.496], ["H", "2i", 0.0624, 0.3952, 0.4535], ["H", "2i", 0.1143, 0.5555, 0.8625], ["H", "2i", 0.2101, 0.8649, 0.206], ["H", "2i", 0.2066, 0.1667, -0.0145], ["H", "2i", 0.225, 0.9503, 0.4285], ["H", "2i", 0.2122, 0.3587, 0.0301], ["H", "2i", 0.25, 0.1389, 0.6383], ["H", "2i", 0.2757, 0.7611, 0.79], ["H", "2i", 0.2766, 0.0385, 0.1093], ["H", "2i", 0.2608, 0.5693, 0.6353], ["H", "2i", 0.2305, 0.1811, 0.3655], ["H", "2i", 0.3423, 0.9378, 0.6913], ["H", "2i", 0.3552, 0.5687, 0.9548], ["H", "2i", 0.3684, 0.2759, 0.1146], ["H", "2i", 0.3796, 0.4841, 0.2821], ["O", "2i", 0.0309, 0.2565, 0.1074], ["N", "2i", 0.0583, 0.6283, 0.2841], ["N", "2i", 0.1169, 0.3062, 0.7422], ["N", "2i", 0.2552, 0.5165, 0.8811], ["N", "2i", 0.4975, 0.7732, 0.5123], ["S", "2i", 0.5028, 0.3045, 0.8591]], "relaxed_in": "r²SCAN+rVV10", "starting_structure": "a measured one from the Crystallography Open Database"}, "values": {"mean_charges_e": {"C": 0.23, "H": 0.12, "O": -1.17, "N": -1.05, "S": -0.06}, "charges_of_unlike_sites_e": {"C1": 0.51, "C2": -0.01, "C3": -0.01, "C4": -0.05, "C5": 0.33, "C6": -0.04, "C7": -0.03, "C8": 0.65, "C9": -0.03, "C10": 0.44, "C11": -0.04, "C12": 0.81, "C13": -0.02, "C14": 0.55, "C15": 0.57, "C16": -0.01, "H1": 0.06, "H2": 0.05, "H3": 0.49, "H4": 0.08, "H5": 0.06, "H6": 0.07, "H7": 0.06, "H8": 0.07, "H9": 0.05, "H10": 0.06, "H11": 0.06, "H12": 0.08, "H13": 0.08, "H14": 0.47, "H15": 0.02, "H16": 0.09, "N1": -0.78, "N2": -0.85, "N3": -1.31, "N4": -1.28}, "mean_basin_volumes_Å3": {"C": 9.6, "H": 6.2, "O": 14.5, "N": 14.7, "S": 31.4}}, "ground_state": {"method": "r²SCAN+rVV10", "program": "our DFT code", "energy_above_hull_meV_per_atom": 226, "magnetic_order": "none"}, "notes_on_the_results": {"notes": ["The basins leave out 4% of the cell, where the density is under 0.001 electrons per bohr³.", "The remaining notes are on the crystal's structure and ground state.", "Its volume ends 6% smaller than in the measured structure from which it began. The calculation leaves out thermal and zero-point expansion."]}, "run_times": {"this_property": ["Our DFT code, r²SCAN+rVV10 single point with Bader charges (76 atoms, 72 k-points): 1.8 min on 16 vCPUs (Intel Xeon)."]}}